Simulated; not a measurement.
{"formula": "Cu2GeTe3", "space_group": "Fdd2", "property": "orbital make-up of the electronic states", "method": {"name": "r²SCAN+rVV10, with Löwdin's projections of the states", "program": "our DFT code", "known_error": "In our tests on 61 crystals, our DFT code and VASP agreed within 0.05 eV on a centre and 1 point on a share nine times in ten, but another choice of orbitals often changes a share by 10 to 60% of itself, and typically moves a centre by 0.1 eV, or by 0.3 for an early metal's d and 0.7 for a metal's p."}, "notes": ["Our DFT code projects the states on free atoms' orbitals, made orthogonal by Löwdin's method, and our own script averages over energy, so counts and shares are approximate.", "A shell's centre is the mean energy of the middle 80% of its filled states, over all its element's atoms, and its marks are the means around their 10% and 90% points. Its count includes its share of the bonds, so a formally empty shell has one too.", "Energies are from the Fermi level, and states are counted down to −12 eV, or −17 for Ge 4s, Ge 4p, Te 5s and Te 5p. A shell may have gaps between its marks, so its centre is a mean and needn't be a level. Weight in a distant band can pull a mark far out, and the centre too.", "Densities of states are of both spins, and are converged to about 5%, except beside narrow peaks and in dips. Those at the Fermi level are averaged over about 0.1 eV, so beside a steep edge they take in its tail.", "The rest of the states lies in shells that aren't named, such as most elements' outer s, or in no orbital, as between the atoms. Most metals' empty p shells aren't projected on, so their neighbours' counts and shares take in part of that weight.", "These states are calculated without spin–orbit coupling, which would split Te 5p.", "The remaining notes are on the crystal's structure and ground state.", "r²SCAN+rVV10 puts Cu's and Ag's filled d levels too high, so such a compound's gap is typically 0.6 to 1.1 eV too narrow, and can close."], "structure": {"cell": {"a": 8.427, "b": 25.269, "c": 11.893}, "sites": [["Cu", "8a", 0, 0, 0], ["Cu", "8a", 0, 0, 0.4954], ["Cu", "16b", 0.0085, 0.168, 0.4931], ["Ge", "16b", 0.0129, 0.3326, 0.4944], ["Te", "16b", 0.0025, 0.2511, 0.8662], ["Te", "16b", 0.0077, 0.4164, 0.8781], ["Te", "16b", 0.0079, 0.0799, 0.8668]], "relaxed_in": "r²SCAN+rVV10", "starting_structure": "a calculated one from the Materials Project"}, "values": {"filled_shells": {"Cu 3d": {"electrons_per_atom": 9.8, "centre_eV": -2.81, "lower_mark_eV": -4.0, "upper_mark_eV": -1.6}, "Ge 4s": {"electrons_per_atom": 1.5, "centre_eV": -9.75, "lower_mark_eV": -13.4, "upper_mark_eV": -5.1}, "Ge 4p": {"electrons_per_atom": 2.4, "centre_eV": null, "lower_mark_eV": null, "upper_mark_eV": -1.9}, "Te 5s": {"electrons_per_atom": 1.8, "centre_eV": -12.07, "lower_mark_eV": -13.3, "upper_mark_eV": -7.1}, "Te 5p": {"electrons_per_atom": 4.4, "centre_eV": -3.69, "lower_mark_eV": -6.1, "upper_mark_eV": -1.1}}, "states_at_the_fermi_level_per_eV_per_atom": 0.073, "mean_states_per_eV_per_atom_in_ranges_from_the_fermi_level": {"−1.5 to 0 eV": 0.45, "−0.3 to 0 eV": 0.13, "0 to 0.3 eV": 0.13, "0 to 1.5 eV": 0.23}, "shares_at_the_fermi_level_percent": {"Te 5p": 59, "Cu 3d": 18, "Ge 4s": 10, "Ge 4p": 4, "Te 5s": 3, "the rest": 5}, "states_at_the_fermi_level_per_eV_per_atom_of_its_element": {"Cu 3d": 0.04, "Ge 4s": 0.046, "Ge 4p": 0.017, "Te 5s": 0.004, "Te 5p": 0.087}}, "ground_state": {"method": "r²SCAN+rVV10", "program": "our DFT code", "energy_above_hull_meV_per_atom": 19, "magnetic_order": "none"}, "notes_on_the_results": {"notes": ["Part of Ge 4p lies far down, among the s bands, which pull its lower mark down to −12.2 eV, and can pull its centre too, which comes out at −5.12 eV, so neither is given as a value.", "Within 1.5 eV of the Fermi level the density of states, per eV and atom and averaged over about 0.1 eV, is highest (0.80) at the lower end of that range. Unaveraged, it is under 0.002, as in a gap or a very light band, from about +0.97 to +1.27 eV.", "The remaining notes are on the crystal's structure and ground state.", "Spin–orbit coupling takes the ground state's density of states at the Fermi level from 0.07 to 0.10 per eV per atom."]}, "run_times": {"this_property": ["Our DFT code, r²SCAN+rVV10 single point with density of states (24 atoms, 6×6×6 k-mesh, 10×10×10 k-mesh for the density of states): 12 min on 16 vCPUs (Intel Xeon)."]}}